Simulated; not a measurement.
{"formula": "TlN2F", "space_group": "Cm", "property": "band gap", "method": {"name": "HSE06, without phonons or spin–orbit coupling, but for the values that name the coupling", "program": "dft"}, "notes": ["HSE06's band edges were sought on its k-mesh, at points where the ground state's bands lie at or near their edges, and where its own levels pointed to a narrower gap. So a place that symmetry doesn't fix is usually taken from those bands, and is only rough.", "The change that spin–orbit coupling makes to the gap is from HSE06 made self-consistent with it.", "In our tests on five halides of Tl or Pb, HSE06's gap with the coupling was 0.4 to 1.0 eV narrower than the measured one.", "Coordinates of k are in the reciprocal axes of the conventional cell."], "structure": {"cell": {"a": 6.623, "b": 3.778, "c": 7.104, "beta": 98.64}, "sites": [["Tl", "2a", 0, 0, 0], ["N", "2a", 0.1369, 0, 0.4592], ["N", "2a", 0.2659, 0, 0.5751], ["F", "2a", 0.6954, 0, 0.1583]], "relaxed_in": "r²SCAN+rVV10", "starting_structure": "a calculated one from the Alexandria database"}, "values": {"band_gap_eV": 4.03, "gap_type": "indirect", "valence_top_at": "near k = (0, 0.66, 0)", "conduction_bottom_at": "zone-boundary point k = (1, 0, 0)", "least_direct_gap_eV": 4.34, "least_direct_gap_at": "zone-boundary point k = (1, 0, 0)", "band_gap_with_spin_orbit_eV": 3.92, "least_direct_gap_with_spin_orbit_eV": 4.24}, "ground_state": {"method": "r²SCAN+rVV10", "program": "dft", "energy_above_hull_meV_per_atom": 106, "band_gap_eV": 3.43, "band_gap_with_spin_orbit_eV": 3.33, "magnetic_order": "none"}, "notes_on_the_results": {"notes": ["The remaining notes are on the crystal's structure and ground state.", "The crystal's relaxation began in space group P1 with 4 atoms in the primitive cell, and ended within 0.03 Å of the higher symmetry of space group Cm."], "on_the_method": {"known_error": "In our tests on ten ionic halides to which it gave 4 to 6 eV, HSE06 was 1.1 to 2.6 eV narrower than the measured band gap."}}, "run_times": {"this_property": ["HSE06 single point with band energies, 2 runs (4 atoms): 8 s (60 k-points, bands at 4 k-points) and 10 s (75 k-points, bands at 11 k-points) on 16 vCPUs (Intel Xeon).", "HSE06+SOC single point with band energies (4 atoms, 60 k-points, bands at 4 k-points): 45 s on 16 vCPUs (Intel Xeon).", "Together these used 17 vCPU-minutes."]}}